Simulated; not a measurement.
{"formula": "RbAgHfTe3", "space_group": "P2_1/m", "property": "relaxed structure and formation energy", "method": {"name": "r²SCAN+rVV10", "program": "dft", "known_error": "On compounds with a large volume per atom in our tests, it missed measured formation enthalpies by 0.06 eV per atom and volumes by 1.7% on average. Its competing phases and elements may have used any of our builds. Put on one zero, their energies agreed within 0.13 meV per atom in nine of ten, but about one magnetic run in fifty ended in another state."}, "notes": ["The values with spin–orbit coupling rest on a further run, with no atom moved. All the others leave it out.", "The hull is built from a list of measured and predicted phases of these elements, in the same method. Most of those were relaxed by a learned potential and then loosely by DFT, which in a few left the potential's cell as it was.", "In our tests the cohesive energies of 22 transition metals missed by 0.4 eV per atom on average, and a compound carries its elements' errors in proportion.", "A label such as Te1 counts that element's sites, in the structure's order.", "The formation energy is relative to bcc Rb, fcc Ag, hcp Hf and trigonal Te.", "Our list of phases has no other structure of this formula, so none was compared.", "r²SCAN+rVV10 puts Cu's and Ag's filled d levels too high, so such a compound's gap is typically 0.6 to 1.1 eV too narrow, and can close.", "With spin–orbit coupling a gap in r²SCAN+rVV10 is usually too narrow, so it needn't be nearer the real one than the gap without."], "caution": "Some of these results are doubtful; see the notes after them.", "structure": {"cell": {"a": 8.935, "b": 4.213, "c": 10.881, "beta": 111.42}, "sites": [["Rb", "2e", 0.2425, 0.25, 0.2095], ["Ag", "2e", 0.4283, 0.25, 0.9002], ["Hf", "2e", 0.8052, 0.25, 0.3348], ["Te", "2e", 0.4047, 0.25, 0.6381], ["Te", "2e", 0.7666, 0.25, 0.0657], ["Te", "2e", 0.9522, 0.25, 0.6263]], "relaxed_in": "r²SCAN+rVV10", "before_relaxation": {"source": "a measured one from the Crystallography Open Database", "space_group": "P2_1/m", "cell": {"a": 8.953, "b": 4.196, "c": 10.817, "beta": 111.48}, "sites": [["Rb", "2e", 0.2431, 0.25, 0.2116], ["Ag", "2e", 0.4276, 0.25, 0.898], ["Hf", "2e", 0.8043, 0.25, 0.3351], ["Te", "2e", 0.4031, 0.25, 0.6348], ["Te", "2e", 0.7642, 0.25, 0.0651], ["Te", "2e", 0.954, 0.25, 0.6274]]}}, "values": {"formation_energy_eV_per_atom": -0.91, "energy_above_hull_meV_per_atom": 0, "cohesive_energy_eV_per_atom": 3.94, "band_gap_eV": 0.41, "gap_is_direct": false, "least_direct_gap_eV": 0.43, "density_g_per_cm3": 6.57, "volume_Å3_per_atom": 31.77, "magnetic_order": "none", "formation_energy_with_spin_orbit_eV_per_atom": -0.904, "band_gap_with_spin_orbit_eV": 0.28, "least_direct_gap_with_spin_orbit_eV": 0.31, "dimensions_of_bonding": 3, "is_polar": false, "nearest_neighbours_Å": {"Ag–Te": 2.78, "Hf–Te": 2.82, "Rb–Te": 3.6}, "neighbours": {"Rb": "8 Te at 3.60 to 4.35 Å, 3 Ag (2 at 4.13 and 1 at 4.26 Å) and 2 Rb at 4.21 Å", "Ag": "4 Te (1 at 2.78, 2 at 2.84 and 1 at 2.90 Å), 2 Ag at 2.96 Å and 2 Hf at 3.38 Å [AgTe₄ tetrahedron, angles 96 to 118°]", "Hf": "6 Te at 2.82 to 2.96 Å and 2 Ag at 3.38 Å [HfTe₆ octahedron, angles 80 to 105°]", "Te1": "1 Ag at 2.78 Å, 2 Hf at 2.91 Å and 3 Rb (2 at 3.65 and 1 at 4.35 Å)", "Te2": "1 Hf at 2.82 Å, 3 Ag (2 at 2.84 and 1 at 2.90 Å) and 3 Rb (2 at 3.64 and 1 at 3.96 Å)", "Te3": "3 Hf (2 at 2.94 and 1 at 2.96 Å) and 2 Rb at 3.60 Å"}, "lowest_mixture_of_other_formulas": [{"formula": "Rb2Ag2HfTe4", "space_group": "C222", "share_of_atoms": 0.75, "formation_energy_eV_per_atom": -0.864, "structure_is_from": "OQMD"}, {"formula": "HfTe2", "space_group": "P-3m1", "share_of_atoms": 0.25, "formation_energy_eV_per_atom": -0.981, "structure_is_from": "the Materials Project"}], "energy_above_that_mixture_meV_per_atom": -17}, "measured": ["Measured at an unlisted temperature: a = 8.953 Å, b = 4.196 Å, c = 10.817 Å and β = 111.48° (Pell et al., Zeitschrift für Kristallographie - New Crystal Structures 212, 92, 1997; COD 8103394). The relaxed volume is 0.8% larger. In the measured cell, the relaxed fractional coordinates put every atom within 0.04 Å of its measured place.", "Measured: volume 31.51 Å³/atom (diffraction)."], "notes_on_the_results": {"notes": ["DFT reaches this structure both by itself and after a learned potential has taken the relaxation's first steps. No distortion of lower symmetry was looked for, except any that an order of spins or orbitals brings, so the crystal may be unstable against one.", "With a gap as narrow as this crystal's, r²SCAN+rVV10 can put the wrong valley lowest, as it does in Ge.", "Through its 4 Te, Ag shares edges with 2 Ag and 2 Hf, and corners with 2 Ag (Ag–Te–Ag 96°) and 1 Hf. Through its 6 Te, Hf shares edges with 2 Ag and 4 Hf, and a corner with 1 Ag. That count leaves out Rb.", "No moments survive from a start with parallel spins.", "The band gap is indirect, from Γ to the zone-boundary point k = (0, 0, 0.5). The least direct gap lies at Γ. Here k is in the reciprocal axes of the conventional cell.", "Spin–orbit coupling changes the gap by at most a third, and on average narrows the direct gaps by under a third of the least one, so the bands are taken not to be inverted by it."]}, "run_times": {"relaxation_and_ground_state": ["r²SCAN+rVV10 single point, 4 runs (12 atoms): from 9 s (36 k-points) to 53 s (24 k-points, spin-polarised) on 4 vCPUs, summing to 1.9 min.", "r²SCAN+rVV10 single point, 2 runs (12 atoms): 7 s (120 k-points) and 10 s (144 k-points) on 16 vCPUs (AMD EPYC).", "r²SCAN+rVV10 relaxation, 2 runs (12 atoms): 35 s (30 k-points, 5 steps) and 45 s (48 k-points, 7 steps) on 4 vCPUs (Intel Xeon).", "r²SCAN+rVV10 single point with band energies (12 atoms, 60 k-points, bands at 120 k-points): 3 s on one H100 GPU.", "r²SCAN+rVV10 single point with band energies, 2 runs (12 atoms, 60 k-points): 10 s (bands at 20 k-points) and 20 s (bands at 10 k-points) on 4 vCPUs.", "r²SCAN+rVV10+SOC single point with band energies (12 atoms, 36 k-points, bands at 12 k-points): 90 s on 4 vCPUs (Intel Xeon Platinum 8488C).", "r²SCAN+rVV10+SOC single point with band energies (12 atoms, 36 k-points, with a search for the band edges over many further k-points): 22 s on 16 vCPUs (Intel Xeon).", "Together these used 31 vCPU-minutes and 3 s of an H100."]}}